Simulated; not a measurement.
{"formula": "SrAg6Al4", "space_group": "P-6m2", "property": "orbital make-up of the electronic states", "method": {"name": "r²SCAN, with Löwdin's projections of the states", "program": "our DFT code", "known_error": "In our tests on 61 crystals, our DFT code and VASP agreed within 0.05 eV on a centre and 1 point on a share nine times in ten, but another choice of orbitals often changes a share by 10 to 60% of itself, and typically moves a centre by 0.1 eV, or by 0.3 for an early metal's d and 0.7 for a metal's p."}, "notes": ["Our DFT code projects the states on free atoms' orbitals, made orthogonal by Löwdin's method, and our own script averages over energy, so counts and shares are approximate.", "A shell's centre is the mean energy of the middle 80% of its filled states, over all its element's atoms, and its marks are the means around their 10% and 90% points. Its count includes its share of the bonds, so a formally empty shell has one too.", "Energies are from the Fermi level, and states are counted down to −12 eV, or −17 for Al 3p. A shell may have gaps between its marks, so its centre is a mean and needn't be a level. Weight in a distant band can pull a mark far out, and the centre too.", "Densities of states are of both spins, and are converged to about 5%, except beside narrow peaks and in dips. Those at the Fermi level are averaged over about 0.1 eV, so beside a steep edge they take in its tail.", "The rest of the states lies in shells that aren't named, such as most elements' outer s, or in no orbital, as between the atoms. Most metals' empty p shells aren't projected on, so their neighbours' counts and shares take in part of that weight.", "The empty d shell of Sr is projected on for the shares, and not for the counts.", "The d shell of Sr is wide enough to take in part of the neighbours' states, so its weight at the Fermi level can be too high."], "structure": {"cell": {"a": 7.437, "c": 4.377}, "sites": [["Sr", "1a", 0, 0, 0], ["Ag", "3j", 0.5351, 0.4649, 0], ["Ag", "3k", 0.2039, 0.7961, 0.5], ["Al", "1c", "1/3", "2/3", 0], ["Al", "3k", 0.7952, 0.2048, 0.5]], "relaxed_in": "r²SCAN", "starting_structure": "a calculated one from the Alexandria database"}, "values": {"filled_shells": {"Ag 4d": {"electrons_per_atom": 9.8, "centre_eV": -5.47, "lower_mark_eV": -6.5, "upper_mark_eV": -4.4}, "Al 3p": {"electrons_per_atom": 2.6, "centre_eV": -3.09, "lower_mark_eV": -6.8, "upper_mark_eV": -0.5}}, "states_at_the_fermi_level_per_eV_per_atom": 0.37, "mean_states_per_eV_per_atom_in_ranges_from_the_fermi_level": {"−1.5 to 0 eV": 0.36, "−0.3 to 0 eV": 0.36, "0 to 0.3 eV": 0.38, "0 to 1.5 eV": 0.29}, "shares_at_the_fermi_level_percent": {"Al 3p": 49, "Sr 4d": 17, "Ag 4d": 10, "the rest": 23}, "states_at_the_fermi_level_per_eV_per_atom_of_its_element": {"Sr 4d": 0.71, "Ag 4d": 0.069, "Al 3p": 0.5}}, "ground_state": {"method": "r²SCAN", "program": "our DFT code", "energy_above_hull_meV_per_atom": 60, "magnetic_order": "none"}, "notes_on_the_results": {"notes": ["Within 1.5 eV of the Fermi level the density of states, per eV and atom and averaged over about 0.1 eV, is highest (0.41) at −0.70 eV. Within 1.5 eV of the Fermi level it is lowest (0.21) at +0.95 eV."]}, "run_times": {"this_property": ["Our DFT code, r²SCAN single point with density of states, 2 runs (11 atoms, 288 k-points, 1,500-point k-mesh for the density of states): 23 to 28 s each on 16 vCPUs (AMD EPYC).", "Of these, the runs added for the analysis of the shells (methods run: r²SCAN) used 6.1 vCPU-minutes.", "Of these, the runs added for the analysis of the Fermi level (methods run: r²SCAN) used 7.5 vCPU-minutes.", "A calculation may also rest on runs that weren't added for it."]}}